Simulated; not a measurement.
{"formula": "Al2Ge2O7", "space_group": "P2_1/c", "property": "point defect", "of": {"defect": "O vacancy", "site": ["O", "4e", 0.1016, 0.2194, 0.3303]}, "method": {"name": "r²SCAN supercell at one k-point, searched from several starting structures in PBEsol, corrected for its size, and set against HSE06's band edges", "program": "VASP 6.6.1, with our DFT code for the band edges and the permittivity, and pydefect 0.10.1 for the correction", "known_error": "Seven anion vacancies' levels were 0.6 eV from measured ones on average; formation energies were 0.5 eV off for Schottky and Frenkel pairs, nearly all in halides, and a like calculation of neutral oxygen vacancies was 0.8 eV off."}, "notes": ["Only the nearest neighbours are listed, so longer bonds may be left out.", "The remaining notes are on the crystal's structure and ground state.", "The gap in r²SCAN is typically 20 to 30% too narrow, by our tests."], "caution": "Some of these results are doubtful; see the notes after them.", "structure": {"cell": {"a": 4.972, "b": 9.604, "c": 5.405, "beta": 104.47}, "sites": [["Al", "4e", 0.335, 0.1912, 0.6622], ["Ge", "4e", 0.1613, 0.6017, 0.3199], ["O", "2a", 0, 0, 0], ["O", "4e", 0.1016, 0.2194, 0.3303], ["O", "4e", 0.3067, 0.0092, 0.6436], ["O", "4e", 0.4306, 0.7113, 0.4969]], "relaxed_in": "r²SCAN", "starting_structure": "a calculated one from the Alexandria database"}, "values": {"stable_charges": null, "transition_levels": null, "formation_energy_with_fermi_level_at_valence_band_top_eV": null, "formation_energy_with_fermi_level_in_mid_gap_eV": null}, "ground_state": {"method": "r²SCAN", "program": "our DFT code", "energy_above_hull_meV_per_atom": 73, "magnetic_order": "none"}, "notes_on_the_results": {"notes": ["Charges from +2 to 0 were calculated, in a supercell of 88 atoms whose images lie 10.1 Å apart. There, at one mean-value k-point, away from Γ, VASP relaxed ten defect structures with PBEsol, and then, with r²SCAN, the best at each charge that the defect held. A relaxation stops, often at its first step in the second functional, once it is predicted to gain under 4 meV more in the first or 8 meV in the second, and that gain is counted. One that runs out of steps may have up to 50 meV left. The size correction (after Kumagai and Oba) uses a static permittivity of 7.0 to 12.4 by axis. Of three sites it is on the one that is lowest at a charge of +2, by 0.39 and 0.57 eV in PBEsol. Its other charges were started only there, and on another site its levels may differ. Of the four sites that O has, only three were calculated.", "The band edges are HSE06's, by our DFT code, 5.5 eV apart. Aligned by the mean electrostatic potential, HSE06's valence-band top lies 0.86 eV below r²SCAN's, and its conduction-band bottom 0.30 eV above r²SCAN's, whose gap is 4.30 eV with the supercell's settings. Unless it is said below, a deep level stays put while those edges move, so its depth changes by that edge's shift.", "The defect's levels aren't settled, since the perfect crystal itself gains by the distortion that the defect sets off.", "What follows is what came out all the same, and none of it is settled. Started from the distortion around one of the defect's states, the perfect supercell falls by 0.19 eV in PBEsol, and each state's energy may hold a gain of that kind. As the Fermi level rises through the gap, the defect's charge goes from +2 to 0. (+2/0) lies 3.14 eV above the valence-band top and 2.32 eV below the conduction-band bottom. It takes more than one electron at once (negative U), and there the charge +1 lies 0.27 eV higher.", "At a charge of +2, one Al atom nearby moves 1.3 Å away from the site, and then has 4 O at 1.73 to 1.96 Å. At a charge of 0, its nearest Ge (at first 1.76 Å away) moves about 0.3 Å inwards, and its 2 nearest Al (at first 1.85 to 1.90 Å away) move by 0.1 to 0.3 Å outwards.", "Formation energy, not settled: 1.24 eV with the Fermi level in mid-gap (−4.22 eV at the valence-band top and 2.06 eV at the conduction-band bottom), under the conditions of growth that favour the defect most, with a chemical potential, counted from the element at 0 K, of −2.73 eV for O, in equilibrium with elemental Ge and solid GeO₂ from the Materials Project. Under the conditions that favour it least, it costs 1.63 eV more. Where the energy is below zero, the defect would form until it had moved the Fermi level. These energies put the crystal 73 meV per atom above its competing phases of other formulas, so it is taken as level with them, which narrows the chemical potentials' range or fixes them.", "At a charge of 0 the defect can capture a hole from the valence-band top, which frees 2.86 eV. Its luminescence isn't settled, since its levels aren't, so these numbers are only for information. The atoms then move, by 9.2 amu^½ Å in mass-weighted distance, and give 1.69 eV to phonons, so the emission peaks at 1.18 eV. Of that relaxation, 0.44 eV is the correction for the cell's size, mostly for the ions' polarisation beyond it. The motion and its forces are only those within the cell. By the forces that set off that motion, the phonons' mean energy is 51 meV, and so the Huang–Rhys factor is 33. That makes the band 0.69 eV wide at half its height in the cold, and 0.80 eV at 300 K. The two states' parabolas cross 0.20 eV up, which is the classical barrier to capture without light. Any error in HSE06's gap passes into these energies. This capture is at the level (+1/0), 2.86 eV above the valence-band top and 2.59 eV below the conduction-band bottom. That isn't among the levels above, since the state at a charge of +1 misses being stable by 0.27 eV where it comes nearest. In that state, with one unpaired electron and 47% of the atoms' spin on one Ge, one Al atom nearby moves 1.3 Å away from the site, and then has 4 O at 1.73 to 1.95 Å.", "No run was made at a negative charge, since the search stops where PBEsol shows no level of the defect's own for more electrons, so such a state isn't ruled out.", "The remaining notes are on the crystal's structure and ground state.", "Another structure of this formula, a measured one (COD 1001676) in space group C2/c, lies 45 meV per atom below the crystal."]}, "run_times": {"this_property": ["Our DFT code, r²SCAN single point (22 atoms, 40 k-points): 11 s on 4 vCPUs (AMD EPYC).", "Our DFT code, HSE06 single point with band energies (22 atoms, 24 k-points, bands at 1 k-point): 53 s on 16 vCPUs (AMD EPYC).", "Our DFT code, r²SCAN single point with band energies (22 atoms, 90 k-points, bands at 4 k-points): 18 s on 4 vCPUs (AMD EPYC).", "Our DFT code, r²SCAN DFPT Γ-point phonons, permittivity and Born charges with their ground state (22 atoms, 40 k-points, further k-points of its own for the field's response): 59 s on 16 vCPUs (AMD EPYC).", "pydefect, finite-size charge corrections, 10 runs: 2 to 3 s each on 4 vCPUs, summing to 29 s.", "Its runs, timed or not, include those on the perfect crystal, and any on an element, but not those behind its hull of competing phases."]}}